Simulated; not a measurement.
{"formula": "Ca2Sn", "space_group": "Pnma", "property": "point defect", "of": {"defect": "C on Sn's site"}, "method": {"name": "r²SCAN supercell at one k-point, searched from several starting structures in PBEsol, corrected for its size, and set against HSE06's band edges", "program": "VASP 6.6.1, with our DFT code for the band edges and the permittivity, and pydefect 0.10.1 for the correction"}, "notes": ["Charges from +2 to −2 were calculated, in a supercell of 48 atoms whose images lie 12.4 Å apart. There, at one mean-value k-point, away from Γ, VASP relaxed 17 defect structures with PBEsol, and then, with r²SCAN, the best at each charge that the defect held. A relaxation stops, often at its first step in the second functional, once it is predicted to gain under 4 meV more in the first or 8 meV in the second, and that gain is counted. One that runs out of steps may have up to 50 meV left. The size correction (after Kumagai and Oba) uses a static permittivity of 22 to 26 by axis, from our DFT code's perturbation theory with r²SCAN. That functional gives this crystal a direct gap of only 0.31 eV, so the permittivity is a rough one, from a coarse k-mesh that avoids the points of high symmetry."], "caution": "Some of these results are doubtful; see the notes after them.", "values": {"host_band_gap_eV": 0.39, "stable_charges": [0], "transition_levels": [], "formation_energy_with_fermi_level_at_valence_band_top_eV": {"+1": 2.73, "0": 2.02}, "formation_energy_with_fermi_level_in_mid_gap_eV": 2.02, "growth_for_these_energies": {"favours_the_defect": "most", "chemical_potentials_from_elements_at_0_K_eV": {"C": -0.48, "Sn": -2.3}, "in_equilibrium_with": ["elemental Ca", "solid Ca₁₁Sn₃C₈"]}}, "structure": {"cell": {"a": 7.926, "b": 5.067, "c": 9.532}, "sites": [["Ca", "4c", 0.0216, 0.25, 0.1839], ["Ca", "4c", 0.1574, 0.25, 0.5715], ["Sn", "4c", 0.2508, 0.25, 0.8921]], "relaxed_in": "r²SCAN", "starting_structure": "a calculated one from the Materials Project"}, "ground_state": {"method": "r²SCAN", "program": "our DFT code", "energy_above_hull_meV_per_atom": 0, "magnetic_order": "none"}, "notes_on_the_results": {"notes": ["Aligned by the mean electrostatic potential, HSE06's valence-band top lies 0.03 eV below r²SCAN's, and its conduction-band bottom 0.04 eV above r²SCAN's, whose gap is 0.32 eV with the supercell's settings. These values leave out spin–orbit coupling, which hardly changes the ground state's gap. Unless it is said below, a deep level stays put while those edges move, so its depth changes by that edge's shift.", "The defect is neutral at every Fermi level, with no level in the gap.", "At a charge of 0, it has 5 Ca at 2.54 to 2.67 Å, where Sn had 9 Ca at 3.14 to 3.69 Å (of which 4 Ca are now 3.91 to 4.19 Å away), and lies 0.6 Å off the site, and one Ca atom has moved 1.1 Å towards the defect's site.", "With the Fermi level at the valence-band top, the formation energy is 3.33 eV at a charge of +2. By these runs that charge is never stable, and in a larger cell the defect may not keep it.", "At a charge of +1, where it isn't stable, the last carriers may be the band's own, which only so small a cell holds near the defect. An electron that might trap itself beside it wasn't sought. Only the nearest neighbours are listed, so longer bonds may be left out.", "The remaining notes are on the crystal's structure and ground state.", "In r²SCAN, a gap as narrow as this crystal's is often half the real one, or less."], "on_the_method": {"known_error": "This sort of defect wasn't checked systematically, but donors' levels deeper than 0.1 eV were 0.4 eV from measured ones on average, and anion vacancies' 0.6 eV; formation energies were 0.5 eV off for Schottky and Frenkel pairs, nearly all in halides, and a like calculation of neutral oxygen vacancies was 0.8 eV off."}}, "run_times": {"this_property": ["Our DFT code, r²SCAN single point (12 atoms, 45 k-points): 11 s on 4 vCPUs (AMD EPYC).", "Our DFT code, HSE06 single point with band energies (12 atoms, 54 k-points, bands at 3 k-points): 4.5 min on 16 vCPUs (AMD EPYC).", "Our DFT code, r²SCAN single point with band energies (12 atoms, 54 k-points, bands at 4 k-points): 12 s on 4 vCPUs (AMD EPYC).", "Our DFT code, r²SCAN DFPT permittivity and Born charges with their ground state (12 atoms, 45 k-points): 3.5 min on 16 vCPUs (AMD EPYC).", "Our DFT code, r²SCAN DFPT Γ-point phonons with their ground state (12 atoms, 45 k-points): 17 min on 16 vCPUs (AMD EPYC).", "pydefect, finite-size charge corrections, 15 runs: 2 s each on 4 vCPUs (AMD EPYC), summing to 30 s.", "Its runs, timed or not, include those on the perfect crystal, and any on an element, but not those behind its hull of competing phases."]}}